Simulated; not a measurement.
{"formula": "Mg3Ir4Si", "space_group": "I4/mmm", "property": "Mössbauer parameters", "of": {"nucleus": "193Ir"}, "method": {"name": "r²SCAN", "program": "dft", "known_error": "These runs use's own PAW data, which differ from the ground state's."}, "notes": ["Spin–orbit coupling is left out, which can move the gradients at and beside Ir. In our tests it moved some heavy elements' by next to nothing, and Bi's in Bi₂Se₃ by over half."], "structure": {"cell": {"a": 4.268, "c": 12.292}, "sites": [["Mg", "2a", 0, 0, 0], ["Mg", "4e", 0, 0, 0.2479], ["Ir", "8g", 0, 0.5, 0.1177], ["Si", "2b", 0, 0, 0.5]], "relaxed_in": "r²SCAN", "starting_structure": "a guess, made by putting other elements into another crystal's structure, and relaxing or resizing it with learned potentials"}, "values": {"sites": {"Ir": {"isomer_shift_mm_per_s": -0.45, "quadrupole_splitting_mm_per_s": -0.56, "Vzz_1e21_V_per_m2": -3.57, "asymmetry": 0.41, "Vzz_axis": "at right angles to c"}}}, "ground_state": {"method": "r²SCAN", "program": "dft", "energy_above_hull_meV_per_atom": 23, "magnetic_order": "none"}, "notes_on_the_results": {"notes": ["The parameters are for atoms at rest. Velocities are for the γ ray of 73 keV. The splitting has the sign of eQVzz, for the ground level's tabulated quadrupole moment Q of +751 mb (Stone, IAEA, INDC(NDS)-0833, 2021).", "By Löwdin's projections in the DFT code, Ir's d orbitals hold 8.44 electrons, and dxy + dx²−y² − (dxz + dyz)/2 − dz² is −0.10, with z along the axis of Vzz. These counts move charge from anions to cations, so they compare only between sites with like neighbours, and to about 0.03 electron. A positive imbalance makes Vzz more positive, but uneven p orbitals, which aren't counted, often outweigh it.", "The isomer shift is against Ir metal, from the density at the nucleus by a straight line that is fitted to the measured shifts of 7 sites. So few sites make the known error itself unsure, and five of them are complex ions, which we calculated in salts of our own choice."]}, "run_times": {"this_property": ["r²SCAN single point with electric field gradients (8 atoms, 4,000 k-points): 47 s on 4 vCPUs (Intel Xeon).", "r²SCAN single point with electric field gradients on a coarser k-mesh as a check (8 atoms, 1,728 k-points): 35 s on 4 vCPUs (Intel Xeon).", "r²SCAN single point (8 atoms, 800 k-points): 16 s on 4 vCPUs (AMD EPYC).", "Together these used 6.5 vCPU-minutes."]}}